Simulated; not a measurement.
{"formula": "Y2ScVO6", "space_group": "R3", "property": "electric field gradients and quadrupole couplings", "method": {"name": "r²SCAN+U (U = 1 eV on V)", "program": "dft", "known_error": "In our tests on 74 crystals, none a known magnet or with a U, 83 quadrupole couplings lay typically 10% from the measured ones, but small ones can be far off, and in four salts with nearly degenerate d orbitals Fe's Mössbauer splittings were mostly 1.6 to 3 times too large."}, "notes": ["The gradients are for atoms at rest. Vzz is the tensor's principal value of largest size. A coupling is the size of eQVzz/h, for the isotope's tabulated quadrupole moment Q (Stone, IAEA, INDC(NDS)-0833, 2021). A site's number counts its element's sites in the structure's order.", "The gradients are those of the magnetic state, whose order, uneven filling of the orbitals or slight distortion can give a site a gradient or an asymmetry that the structure's symmetry forbids. Where it makes a site's atoms differ, the largest is given. An NQR line leaves out the hyperfine field of that order, which would split it.", "The remaining notes are on the crystal's structure and ground state.", "In our tests on oxides, the gap in r²SCAN with a U missed measured ones by 0.5 eV on average, and was about as often too wide as too narrow.", "r²SCAN+U can choose the wrong magnetic order, or give one to a crystal that really has none."], "caution": "The crystal's structure or ground state is in some doubt; see the notes after the results.", "structure": {"cell": {"a": 5.496, "c": 14.077}, "sites": [["Y", "3a", 0, 0, 0], ["Y", "3a", 0, 0, 0.4969], ["Sc", "3a", 0, 0, 0.2209], ["V", "3a", 0, 0, 0.7179], ["O", "9b", 0.0639, 0.3464, 0.7876], ["O", "9b", 0.0702, 0.7121, 0.2898]], "relaxed_in": "r²SCAN+U (U = 1 eV on V)", "starting_structure": "a calculated one from the Alexandria database"}, "values": {"sites": {"Y1": {"Vzz_1e21_V_per_m2": 9.34, "asymmetry": 0.0}, "Y2": {"Vzz_1e21_V_per_m2": 9.18, "asymmetry": 0.0}, "Sc": {"Vzz_1e21_V_per_m2": 1.13, "asymmetry": 0.0, "isotope": "45Sc", "quadrupole_coupling_size_MHz": 6.0, "highest_NQR_line_MHz": 1.29}, "V": {"Vzz_1e21_V_per_m2": 8.37, "asymmetry": 0.01, "Vzz_axis": "along c", "isotope": "51V", "quadrupole_coupling_size_MHz": 10.5, "highest_NQR_line_MHz": 2.25}, "O1": {"Vzz_1e21_V_per_m2": -2.32, "asymmetry": 0.77, "isotope": "17O", "quadrupole_coupling_size_MHz": 1.44, "highest_NQR_line_MHz": 0.394}, "O2": {"Vzz_1e21_V_per_m2": -2.18, "asymmetry": 0.34, "isotope": "17O", "quadrupole_coupling_size_MHz": 1.35, "highest_NQR_line_MHz": 0.396}}}, "ground_state": {"method": "r²SCAN+U", "program": "dft", "energy_above_hull_meV_per_atom": 59, "magnetic_order": "antiferromagnetic", "kind_of_order_is_decided_in_this_method": false}, "notes_on_the_results": {"notes": ["By Löwdin's projections, V's d orbitals hold 3.26 electrons, and dxy + dx²−y² − (dxz + dyz)/2 − dz² is +0.52, with z along the axis of Vzz. These counts move charge from anions to cations, so they compare only between sites with like neighbours, and to about 0.03 electron. A positive imbalance makes Vzz more positive, but uneven p orbitals, which aren't counted, often outweigh it.", "The remaining notes are on the crystal's structure and ground state.", "The magnetic order is undecided, since the lowest states are too close to rank with confidence.", "The gap depends on the order: in r²SCAN+U and on the same k-points, another state, with a net moment of 2.0 μB per formula unit, has a gap that is 0.07 eV narrower.", "The electrons with a U may settle in several states, and this is the lowest that a search found in this cell."]}, "run_times": {"this_property": ["r²SCAN+U single point with electric field gradients (20 atoms, 200 k-points, spin-polarised): 73 s on 16 vCPUs (AMD EPYC).", "r²SCAN+U single point (20 atoms, 200 k-points, spin-polarised): 98 s on 16 vCPUs (AMD EPYC).", "Together these used 46 vCPU-minutes."]}}